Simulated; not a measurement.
{"material": "amorphous Tm₂O₃ on monolayer MoSe₂", "family": "amorphous insulators on monolayer channels", "design": {"channel": "MoSe2", "host": "Tm", "guest": null, "share": 0.4, "nitrogen": 0}, "what": "one periodic stack of amorphous Tm₂O₃ and monolayer MoSe₂, with two interfaces", "formula": "Mo12Tm46H8O73Se24", "method": "A stack is periodic, with one perfect trigonal prismatic sheet of 12 formula units between the two faces of a film of the insulator. The film was melted and quenched alone by the learned potential PET-MAD, with every mass set to 25 u, and four hydrogens on each face, which extra anions balance (two H₂O in an oxide). Restraints kept it within 21 Å, the anions apart, and each hydrogen on an anion near its face. That potential, with D3's dispersion, laid the sheet on the film and set the stack's height. Then r²SCAN+rVV10 relaxed its atoms for up to about eight steps at Γ, and r²SCAN at one other k-point lined up the sheet and the film's middle by the potentials at their atoms. The insulator's edges are medians over 6 cells of the glass alone, which PET-MAD quenched and r²SCAN relaxed. They are from PBE0 with 1/ε∞ of exact exchange, in one snapshot of PET-MAD's zero-point and 300 K vibrations. The sheet is cut from the 2H crystal, as r²SCAN+rVV10 relaxes that. Its edges are the free sheet's in HSE06, each moved as spin–orbit coupling moves r²SCAN's. The code is our DFT code, but for the crystal, the spin–orbit shifts and the glass's ε∞, which are VASP's.", "check_against_measurements": {"summary": "This method failed its check, against 20 barriers for holes by photoemission on MoS₂ and WS₂ of one or more layers. A change of insulator was 1.31 eV off (root mean square), where 0.5 was allowed and predicting no change gives 1.28. The values were 1.0 eV off, and the worst, one each of TiO₂ and ZnO, 2.5 eV. Three changes of channel on silica were 0.95 eV off, against 0.57. Six conduction edges by internal photoemission were from 0.4 eV too low to 1.4 eV too high. These figures are from before hydrogen was tethered to the anions in the melt. The channel's gap, which the barrier for electrons subtracts, is unchecked, as are the density, the permittivity and the bonds.", "properties": {}}, "known_limit": "Where our DFT code holds a lanthanide's 4f shell in the core, it uses pslibrary's PAW files with an added f projector. That projector was set by agreement with VASP, so a repeat in VASP isn't wholly independent.", "caveats": ["The barriers rest on the dipoles of the film's faces, which the potential and the assumed amount of hydrogen set, and the standard errors leave that out. The potential feels no long-range field, and nothing keeps a film unpolarised. So a stack's barriers are for the film's middle, between faces whose own can differ by 2 eV. An insulator that is grown on a sheet may meet it quite differently, and its screening of the sheet's gap isn't included.", "A stack has a gap if r²SCAN gives it over 0.3 eV at its one k-point. The others are averaged in, and the mean is unsound if they are the majority.", "The learned potential treated Tm as Lu. DFT has Tm with its 4f shell in the core, so the edges leave out any 4f levels.", "By our own rule, a cell is partly crystallised if its cations' strongest Bragg peak is over half a perfect crystal's. Glassy ones have 0.15 to 0.4 of it, and some lie between.", "The hybrid's gaps of these glasses can miss those of real films by about 2 eV either way. Silica's is 9.9 eV against a measured 8.9 (Afanas'ev and Stesmans, 2000).", "The quick quench leaves defects in some films, such as molecules of water, or silicon with under four anions."], "this_stack": {"electron_barrier_ev": 3.265, "hole_barrier_ev": 0.595, "r2scan_gap_at_one_k_point_ev": 1.23}, "mean_of_all_stacks": {"electron_barrier_ev": 2.892, "hole_barrier_ev": 0.966, "percent_with_a_gap": 100.0}, "partly_crystallised": false, "strongest_bragg_peak_of_the_cations": 0.282, "closest_pair_across_without_hydrogen": {"atoms": "Se–O", "angstrom": 3.05}, "hydrogens_on_no_anion": 0, "oxygens_with_two_or_more_hydrogens": 0, "quench_ps": 15.3, "structure_from_learned_potential": {"lattice_angstrom": [[11.46, 0.0, 0.0], [-5.73, 9.924, 0.0], [0.0, 0.0, 24.714]], "sites_fractional": [["Mo", 0.1353, 0.6374, 0.0544], ["Se", 0.8037, 0.3047, 0.988], ["Se", 0.8011, 0.305, 0.1204], ["Mo", 0.3027, 0.971, 0.0542], ["Se", 0.9686, 0.6377, 0.9874], ["Se", 0.9692, 0.6387, 0.1214], ["Mo", 0.1379, 0.1394, 0.0544], ["Se", 0.804, 0.8061, 0.9873], ["Se", 0.8036, 0.8054, 0.1216], ["Mo", 0.3038, 0.4726, 0.0539], ["Se", 0.9693, 0.1392, 0.9885], ["Se", 0.9706, 0.1389, 0.1214], ["Mo", 0.4678, 0.8027, 0.0552], ["Se", 0.1364, 0.4719, 0.9866], ["Se", 0.137, 0.4721, 0.1209], ["Mo", 0.4698, 0.3065, 0.054], ["Se", 0.1371, 0.9717, 0.9874], ["Se", 0.1369, 0.9722, 0.1212], ["Mo", 0.637, 0.64, 0.0544], ["Se", 0.3031, 0.3056, 0.987], ["Se", 0.304, 0.3062, 0.1211], ["Mo", 0.8029, 0.9708, 0.0549], ["Se", 0.4708, 0.6393, 0.9872], ["Se", 0.4697, 0.6378, 0.1217], ["Mo", 0.6356, 0.1373, 0.0542], ["Se", 0.3019, 0.8031, 0.9881], ["Se", 0.3015, 0.8047, 0.1217], ["Mo", 0.8027, 0.4726, 0.0543], ["Se", 0.47, 0.139, 0.9872], ["Se", 0.4692, 0.1387, 0.1203], ["Mo", 0.9696, 0.8051, 0.0542], ["Se", 0.6365, 0.4735, 0.9874], ["Se", 0.6362, 0.4727, 0.1212], ["Mo", 0.9707, 0.3062, 0.0546], ["Se", 0.6336, 0.9677, 0.989], ["Se", 0.6357, 0.9716, 0.1218], ["Tm", 0.2587, 0.8635, 0.5193], ["Tm", 0.1681, 0.1672, 0.374], ["Tm", 0.0743, 0.511, 0.4023], ["O", 0.1018, 0.2851, 0.7816], ["O", 0.359, 0.1498, 0.377], ["O", 0.9482, 0.3706, 0.3415], ["O", 0.5154, 0.4945, 0.4442], ["O", 0.3549, 0.9424, 0.8659], ["O", 0.5849, 0.4705, 0.7108], ["Tm", 0.4119, 0.5096, 0.3743], ["O", 0.0494, 0.7529, 0.6687], ["O", 0.064, 0.5294, 0.8139], ["O", 0.6682, 0.1579, 0.6764], ["O", 0.4374, 0.5813, 0.6371], ["O", 0.1646, 0.6635, 0.4799], ["Tm", 0.6756, 0.0078, 0.5235], ["Tm", 0.471, 0.2944, 0.3113], ["O", 0.5181, 0.4233, 0.5498], ["O", 0.2045, 0.5917, 0.6047], ["O", 0.2259, 0.5102, 0.3476], ["O", 0.6986, 0.0806, 0.4451], ["O", 0.0005, 0.322, 0.4622], ["O", 0.2637, 0.5082, 0.4531], ["O", 0.5732, 0.4902, 0.3387], ["O", 0.203, 0.8281, 0.7666], ["Tm", 0.6939, 0.3564, 0.703], ["Tm", 0.9083, 0.5947, 0.6091], ["Tm", 0.2271, 0.9157, 0.3767], ["O", 0.8899, 0.5099, 0.4259], ["O", 0.086, 0.8713, 0.4455], ["O", 0.019, 0.1841, 0.334], ["O", 0.0103, 0.0261, 0.8727], ["O", 0.4641, 0.6452, 0.5224], ["Tm", 0.3559, 0.4269, 0.5068], ["Tm", 0.6412, 0.9689, 0.7151], ["O", 0.5374, 0.2307, 0.7649], ["Tm", 0.5841, 0.5212, 0.6285], ["O", 0.2973, 0.3255, 0.3197], ["Tm", 0.2491, 0.4951, 0.7981], ["Tm", 0.406, 0.3181, 0.7529], ["Tm", 0.9036, 0.7985, 0.7059], ["Tm", 0.9777, 0.3625, 0.7409], ["O", 0.7859, 0.6983, 0.6301], ["Tm", 0.681, 0.2051, 0.814], ["Tm", 0.1962, 0.731, 0.8395], ["O", 0.5829, 0.277, 0.459], ["Tm", 0.8021, 0.9029, 0.611], ["O", 0.4555, 0.8683, 0.522], ["O", 0.5438, 0.9952, 0.7886], ["Tm", 0.6249, 0.6577, 0.7647], ["O", 0.0088, 0.2602, 0.67], ["O", 0.465, 0.7196, 0.3794], ["Tm", 0.5264, 0.8747, 0.8544], ["Tm", 0.7696, 0.2761, 0.2915], ["O", 0.2002, 0.5353, 0.719], ["O", 0.9375, 0.314, 0.2358], ["O", 0.1752, 0.3526, 0.5584], ["O", 0.8134, 0.1394, 0.7656], ["O", 0.7096, 0.1072, 0.3359], ["Tm", 0.4897, 0.0369, 0.6229], ["Tm", 0.2173, 0.7213, 0.6845], ["Tm", 0.8448, 0.2572, 0.6175], ["O", 0.7267, 0.3819, 0.8698], ["O", 0.3564, 0.6873, 0.8411], ["Tm", 0.3806, 0.0193, 0.7491], ["O", 0.0834, 0.9637, 0.3456], ["Tm", 0.0915, 0.1497, 0.7159], ["O", 0.6496, 0.1637, 0.5644], ["Tm", 0.8821, 0.5557, 0.8246], ["O", 0.3713, 0.9734, 0.4435], ["Tm", 0.104, 0.4854, 0.529], ["O", 0.4338, 0.4946, 0.7929], ["O", 0.4073, 0.944, 0.3243], ["Tm", 0.4294, 0.7381, 0.5936], ["O", 0.5766, 0.2443, 0.2483], ["Tm", 0.3859, 0.718, 0.4574], ["O", 0.7884, 0.5764, 0.5305], ["O", 0.6204, 0.9235, 0.6181], ["Tm", 0.1114, 0.3644, 0.2905], ["O", 0.8134, 0.3825, 0.7729], ["O", 0.7401, 0.8493, 0.53], ["Tm", 0.5661, 0.1072, 0.3943], ["Tm", 0.8785, 0.18, 0.3923], ["O", 0.8775, 0.1116, 0.566], ["Tm", 0.2246, 0.4302, 0.6462], ["O", 0.3031, 0.85, 0.6056], ["Tm", 0.6837, 0.4652, 0.4058], ["O", 0.3467, 0.0656, 0.6688], ["O", 0.3007, 0.0579, 0.5472], ["O", 0.2805, 0.2993, 0.6871], ["O", 0.9718, 0.96, 0.7669], ["Tm", 0.8578, 0.0226, 0.8188], ["Tm", 0.6586, 0.6489, 0.5019], ["Tm", 0.33, 0.7149, 0.3189], ["O", 0.73, 0.0819, 0.8732], ["O", 0.2648, 0.5833, 0.2481], ["Tm", 0.0368, 0.1836, 0.5046], ["O", 0.1808, 0.7145, 0.3657], ["O", 0.9601, 0.062, 0.4329], ["O", 0.8079, 0.6545, 0.7723], ["O", 0.669, 0.8356, 0.816], ["Tm", 0.1056, 0.946, 0.8213], ["O", 0.0557, 0.7722, 0.5576], ["O", 0.7208, 0.8292, 0.7042], ["O", 0.9074, 0.4396, 0.6722], ["O", 0.2539, 0.1102, 0.7752], ["Tm", 0.373, 0.1581, 0.4705], ["Tm", 0.96, 0.6736, 0.4792], ["Tm", 0.932, 0.8829, 0.4036], ["O", 0.693, 0.4107, 0.6211], ["O", 0.6442, 0.3005, 0.3513], ["O", 0.0267, 0.7491, 0.8584], ["Tm", 0.68, 0.3581, 0.5368], ["O", 0.4295, 0.8769, 0.6955], ["O", 0.7937, 0.6913, 0.4335], ["O", 0.9081, 0.4265, 0.5583], ["Tm", 0.1679, 0.9463, 0.6185], ["O", 0.0085, 0.9822, 0.6506], ["O", 0.2348, 0.2323, 0.4625], ["H", 0.2747, 0.6038, 0.2101], ["H", 0.9316, 0.2872, 0.1985], ["H", 0.5543, 0.2259, 0.2104], ["H", 0.456, 0.002, 0.2942], ["H", 0.3561, 0.9826, 0.9002], ["H", 0.6899, 0.3831, 0.9043], ["H", 0.0298, 0.0544, 0.91], ["H", 0.7564, 0.1119, 0.9102]]}, "structure_after_r2scan": {"lattice_angstrom": [[11.46, 0.0, 0.0], [-5.73, 9.924, 0.0], [0.0, 0.0, 24.714]], "sites_fractional": [["Mo", 0.0726, 0.587, 0.0554], ["Se", 0.7407, 0.2548, 0.9899], ["Se", 0.7411, 0.2545, 0.1235], ["Mo", 0.2392, 0.921, 0.0555], ["Se", 0.906, 0.5876, 0.9884], ["Se", 0.9075, 0.5886, 0.1232], ["Mo", 0.0746, 0.0873, 0.0562], ["Se", 0.7412, 0.7553, 0.9879], ["Se", 0.741, 0.7548, 0.1229], ["Mo", 0.2408, 0.4222, 0.0554], ["Se", 0.9085, 0.0882, 0.9896], ["Se", 0.9071, 0.0869, 0.1232], ["Mo", 0.4059, 0.7533, 0.0553], ["Se", 0.0731, 0.4206, 0.988], ["Se", 0.0752, 0.4226, 0.1228], ["Mo", 0.4075, 0.2565, 0.0568], ["Se", 0.0741, 0.9216, 0.9879], ["Se", 0.0736, 0.9205, 0.1234], ["Mo", 0.5742, 0.589, 0.0555], ["Se", 0.2409, 0.2545, 0.989], ["Se", 0.24, 0.2559, 0.1236], ["Mo", 0.7402, 0.9206, 0.0559], ["Se", 0.4073, 0.5878, 0.9877], ["Se", 0.4075, 0.5882, 0.1229], ["Mo", 0.5736, 0.0875, 0.0562], ["Se", 0.2382, 0.7533, 0.9882], ["Se", 0.2396, 0.7542, 0.1224], ["Mo", 0.7403, 0.4217, 0.0565], ["Se", 0.4074, 0.0909, 0.9901], ["Se", 0.4062, 0.0875, 0.1233], ["Mo", 0.9078, 0.7553, 0.0555], ["Se", 0.5736, 0.4215, 0.9891], ["Se", 0.5744, 0.4237, 0.1237], ["Mo", 0.9081, 0.2552, 0.0565], ["Se", 0.573, 0.92, 0.9888], ["Se", 0.5726, 0.9197, 0.123], ["Tm", 0.2796, 0.8793, 0.5184], ["Tm", 0.1843, 0.1798, 0.373], ["Tm", 0.0964, 0.5238, 0.4003], ["O", 0.1157, 0.3002, 0.7843], ["O", 0.3767, 0.165, 0.376], ["O", 0.9676, 0.3844, 0.3379], ["O", 0.5332, 0.5042, 0.4413], ["O", 0.3851, 0.9325, 0.8857], ["O", 0.6041, 0.4875, 0.711], ["Tm", 0.4271, 0.5232, 0.372], ["O", 0.0748, 0.7716, 0.6694], ["O", 0.0842, 0.5492, 0.8144], ["O", 0.6852, 0.1732, 0.6773], ["O", 0.4558, 0.5932, 0.6334], ["O", 0.1823, 0.677, 0.4788], ["Tm", 0.6944, 0.0233, 0.5222], ["Tm", 0.4845, 0.3053, 0.3083], ["O", 0.5383, 0.44, 0.5466], ["O", 0.224, 0.6064, 0.6043], ["O", 0.2446, 0.525, 0.3415], ["O", 0.7159, 0.0919, 0.4427], ["O", 0.0202, 0.3355, 0.4602], ["O", 0.2861, 0.5242, 0.4457], ["O", 0.5882, 0.5022, 0.3351], ["O", 0.2159, 0.8588, 0.7782], ["Tm", 0.713, 0.3728, 0.7037], ["Tm", 0.9295, 0.612, 0.6091], ["Tm", 0.2468, 0.931, 0.3754], ["O", 0.91, 0.5252, 0.4238], ["O", 0.1024, 0.886, 0.443], ["O", 0.033, 0.1931, 0.3314], ["O", 0.0376, 0.0611, 0.8767], ["O", 0.4772, 0.6585, 0.517], ["Tm", 0.3727, 0.4427, 0.504], ["Tm", 0.6545, 0.9827, 0.7158], ["O", 0.5562, 0.2453, 0.7663], ["Tm", 0.6059, 0.5358, 0.6272], ["O", 0.3104, 0.337, 0.3159], ["Tm", 0.2683, 0.5115, 0.7974], ["Tm", 0.4251, 0.3338, 0.754], ["Tm", 0.9273, 0.815, 0.7065], ["Tm", 0.9967, 0.3818, 0.7413], ["O", 0.8087, 0.7126, 0.6326], ["Tm", 0.6997, 0.2187, 0.815], ["Tm", 0.2141, 0.7477, 0.8459], ["O", 0.6049, 0.291, 0.4564], ["Tm", 0.8188, 0.9193, 0.6131], ["O", 0.4768, 0.8846, 0.5196], ["O", 0.5564, 0.0092, 0.7921], ["Tm", 0.6455, 0.6738, 0.7641], ["O", 0.0269, 0.2763, 0.6709], ["O", 0.4843, 0.7342, 0.3737], ["Tm", 0.5452, 0.8846, 0.8556], ["Tm", 0.787, 0.292, 0.2893], ["O", 0.2195, 0.5478, 0.7178], ["O", 0.9422, 0.2983, 0.2306], ["O", 0.1924, 0.3675, 0.5566], ["O", 0.8277, 0.1535, 0.7675], ["O", 0.7262, 0.1238, 0.3333], ["Tm", 0.509, 0.056, 0.6217], ["Tm", 0.2381, 0.731, 0.6789], ["Tm", 0.8618, 0.2725, 0.6175], ["O", 0.7477, 0.3941, 0.8733], ["O", 0.3718, 0.6976, 0.8441], ["Tm", 0.3957, 0.0339, 0.7489], ["O", 0.1021, 0.9768, 0.3427], ["Tm", 0.1063, 0.1661, 0.7169], ["O", 0.6711, 0.1798, 0.5638], ["Tm", 0.9005, 0.5712, 0.8267], ["O", 0.3901, 0.989, 0.4423], ["Tm", 0.1203, 0.5005, 0.5285], ["O", 0.4541, 0.5116, 0.7937], ["O", 0.4252, 0.9586, 0.3219], ["Tm", 0.4526, 0.7531, 0.5896], ["O", 0.5904, 0.2529, 0.2445], ["Tm", 0.4019, 0.7368, 0.4518], ["O", 0.8085, 0.5943, 0.5313], ["O", 0.6353, 0.9404, 0.6201], ["Tm", 0.1261, 0.3727, 0.2874], ["O", 0.8321, 0.399, 0.7747], ["O", 0.7463, 0.8562, 0.5341], ["Tm", 0.583, 0.1228, 0.3932], ["Tm", 0.8954, 0.1926, 0.3906], ["O", 0.895, 0.124, 0.5666], ["Tm", 0.244, 0.4427, 0.6445], ["O", 0.3265, 0.8658, 0.6048], ["Tm", 0.7009, 0.4788, 0.4029], ["O", 0.3626, 0.0807, 0.6689], ["O", 0.3215, 0.0737, 0.5468], ["O", 0.2963, 0.314, 0.6894], ["O", 0.9894, 0.9769, 0.7684], ["Tm", 0.8773, 0.0406, 0.8197], ["Tm", 0.6739, 0.6603, 0.5004], ["Tm", 0.3463, 0.7277, 0.3138], ["O", 0.7432, 0.0905, 0.8772], ["O", 0.2516, 0.5923, 0.242], ["Tm", 0.0541, 0.1955, 0.5036], ["O", 0.2108, 0.7311, 0.3673], ["O", 0.9768, 0.0741, 0.4313], ["O", 0.8298, 0.6727, 0.7744], ["O", 0.6916, 0.851, 0.8166], ["Tm", 0.12, 0.9607, 0.823], ["O", 0.0772, 0.7876, 0.5575], ["O", 0.7404, 0.8465, 0.7044], ["O", 0.9265, 0.4571, 0.6725], ["O", 0.274, 0.1289, 0.7809], ["Tm", 0.3938, 0.1767, 0.4697], ["Tm", 0.9786, 0.6887, 0.4781], ["Tm", 0.9463, 0.8937, 0.3997], ["O", 0.7096, 0.4207, 0.6205], ["O", 0.6594, 0.3139, 0.348], ["O", 0.0414, 0.7618, 0.8671], ["Tm", 0.7007, 0.3743, 0.5353], ["O", 0.441, 0.8908, 0.699], ["O", 0.8103, 0.7033, 0.4327], ["O", 0.9261, 0.4415, 0.5582], ["Tm", 0.1872, 0.9627, 0.618], ["O", 0.0275, 0.9972, 0.6524], ["O", 0.25, 0.2449, 0.4612], ["H", 0.2331, 0.6138, 0.2067], ["H", 0.9175, 0.2143, 0.2128], ["H", 0.5672, 0.2274, 0.2074], ["H", 0.4838, 0.0171, 0.2938], ["H", 0.3987, 0.0177, 0.8983], ["H", 0.7014, 0.3941, 0.9057], ["H", 0.0971, 0.1503, 0.8904], ["H", 0.7781, 0.1276, 0.9124]]}, "definitions": "The barrier for holes is the channel's valence edge less the insulator's, and that for electrons is the insulator's conduction edge less the channel's. By our own rule, the glass's valence edge passes over one filled level for every 20 anions, which in oxides usually puts it 0.2 to 0.7 eV under the highest, and with nitrogen can put it further. Its conduction edge passes over up to as many empty levels that are spread over fewer than ten atoms.", "run_times": ["r²SCAN and HSE06 on the channel in our DFT code, 2 runs (3 to 12 atoms): 10 to 58 s each on 16 vCPUs (AMD EPYC).", "melt, quench and vibrations of the glass with PET-MAD, 6 runs (100 atoms): 1,040 to 2,305 s each on 4 vCPUs (AMD EPYC, Intel Xeon).", "r²SCAN relaxation of the glass in our DFT code, 6 runs (100 atoms): 101 to 878 s each on 16 vCPUs (AMD EPYC, Intel Xeon).", "levels of the glass in our DFT code, once with HSE06 and twice with dielectric-dependent PBE0, 6 runs (100 atoms): 205 to 472 s each on 16 vCPUs (AMD EPYC, Intel Xeon).", "melt and quench of the film with PET-MAD, 16 runs (127 atoms): 1,389 to 2,762 s each on 4 vCPUs (AMD EPYC).", "relaxation of the sheet on the film with PET-MAD and D3, 16 runs (163 atoms): 242 to 741 s each on 4 vCPUs (AMD EPYC, Intel Xeon).", "r²SCAN+rVV10 relaxation of the stack in our DFT code, 16 runs (163 atoms): 78 to 341 s each on 16 vCPUs (AMD EPYC, Intel Xeon)."]}